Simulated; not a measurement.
{"series": "Capture at the levels of Cd_Ga–Li_Ga in wurtzite GaN", "what_changes": "the charge", "about": "These values are gathered from the members' own records, and the series may have further members that aren't given here. A pair of members is compared in the methods that have both. The methods disagree on it if two put it in opposite orders, each by more than any stated margin, and it's otherwise too close to tell if one is within that margin. Signs are counted likewise. A percentage is null where the mean size is within the margin. Agreement between methods doesn't show that they're right.", "quantities": [{"quantity": "the level above the valence band, in eV", "methods_and_checks": ["DFT, in supercells of 120 to 224 sites, with the screened hybrid HSE06, r²SCAN with 1/ε∞ of exact exchange (DD-r²SCAN), the middle-range hybrid HISS and plain r²SCAN. Each has its own band edges and its own curves, along the line between the two charges' minima. A small v is a vacancy. HSE06's levels passed their lab check, missing 55 measured ones, mostly in Si, Ge and GaN, by 0.13 eV on average (10% of the gap), while HISS's and r²SCAN's failed it. HSE06's differences within a host missed by 0.14 eV, nearly their own mean size, its only three in oxides were about 0.4 eV too shallow, and no gate oxide or silicon nitride was checked."], "members": [{"member": "(+1/0)", "note": "Its own record has further notes. The search for starts, in HSE06 or r²SCAN, met a state well under its own lowest Cd_Ga–Li_Ga(+1), at this charge or another, in which the host had rearranged further or another defect had formed. That state wasn't taken as a start.", "DD-r²SCAN": 0.41, "HISS": 0.53, "r²SCAN": 0.03}, {"member": "(-1/-2)", "note": "-1 is never the stable charge. Its own record has further notes.", "DD-r²SCAN": 1.28, "HISS": 1.4}, {"member": "(-2/-3)", "note": "Its own record has further notes.", "HSE06": 1.98, "DD-r²SCAN": 2.27, "HISS": 2.42, "r²SCAN": 1.52}]}, {"quantity": "the mean of the two charges' relaxation energies, in eV", "methods_and_checks": ["DFT, in supercells of 120 to 224 sites, with the screened hybrid HSE06, r²SCAN with 1/ε∞ of exact exchange (DD-r²SCAN), the middle-range hybrid HISS and plain r²SCAN. Each has its own band edges and its own curves, along the line between the two charges' minima. A small v is a vacancy. These missed their lab check: 20 in HSE06, mostly in GaN, were too large by 0.17 eV on average (53% of their mean), as an offset and not a factor, though changes within a host were good to 28%."], "members": [{"member": "(+1/0)", "note": "Its own record has further notes. HSE06's, DD-r²SCAN's and r²SCAN's rest on an extended curve.", "HSE06": 0.65, "DD-r²SCAN": 0.68, "HISS": 0.79, "r²SCAN": 0.74}, {"member": "(-1/-2)", "note": "-1 is never the stable charge. Its own record has further notes. HSE06's and DD-r²SCAN's rest on an extended curve.", "HSE06": 0.64, "DD-r²SCAN": 0.71, "HISS": 0.86, "r²SCAN": 0.22}, {"member": "(-2/-3)", "note": "Its own record has further notes.", "HSE06": 0.59, "HISS": 0.74, "r²SCAN": 0.44}]}, {"quantity": "the classical barrier to capturing an electron, in eV, where the level is in the gap and the curves give one under 2.5", "methods_and_checks": ["DFT, in supercells of 120 to 224 sites, with the screened hybrid HSE06, r²SCAN with 1/ε∞ of exact exchange (DD-r²SCAN), the middle-range hybrid HISS and plain r²SCAN. Each has its own band edges and its own curves, along the line between the two charges' minima. A small v is a vacancy. These missed their lab check: half of 16 in HSE06 were 0.12 to 2.3 eV where the measured activation energy is under 0.09, so a high one doesn't show that the real capture is slow."], "members": [{"member": "(+1/0)", "note": "Its own record has further notes. HSE06's, DD-r²SCAN's and HISS's rest on an extended curve."}, {"member": "(-1/-2)", "note": "-1 is never the stable charge. Its own record has further notes. HSE06's, DD-r²SCAN's, HISS's and r²SCAN's rest on an extended curve."}, {"member": "(-2/-3)", "note": "Its own record has further notes.", "r²SCAN": 0.05}]}, {"quantity": "the classical barrier to capturing a hole, in eV, where the level is in the gap and the curves give one under 2.5", "methods_and_checks": ["DFT, in supercells of 120 to 224 sites, with the screened hybrid HSE06, r²SCAN with 1/ε∞ of exact exchange (DD-r²SCAN), the middle-range hybrid HISS and plain r²SCAN. Each has its own band edges and its own curves, along the line between the two charges' minima. A small v is a vacancy. These missed their lab check: half of 16 in HSE06 were 0.12 to 2.3 eV where the measured activation energy is under 0.09, so a high one doesn't show that the real capture is slow."], "members": [{"member": "(+1/0)", "note": "Its own record has further notes. HSE06's, DD-r²SCAN's and r²SCAN's rest on an extended curve.", "DD-r²SCAN": 0.02, "HISS": 0.02}, {"member": "(-1/-2)", "note": "-1 is never the stable charge. Its own record has further notes. HSE06's and HISS's rest on an extended curve. In r²SCAN the carrier moves to other atoms on the way to the valence band, and the curves follow it."}, {"member": "(-2/-3)", "note": "Its own record has further notes. HSE06's is 1.2 to 2.2, by where the extension begins. HISS's and r²SCAN's rest on an extended curve. In HSE06 the range of the hole's barrier includes an extension from a point at which two orbitals seem to mix, which tends to be too high."}]}]}